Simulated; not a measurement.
{"formula": "KAgPS3", "space_group": "C2/m", "property": "relaxed structure and formation energy", "method": {"name": "r²SCAN+rVV10", "program": "dft"}, "notes": ["A learned potential took the relaxation's first steps, and DFT finished it. No distortion of lower symmetry was looked for, except any that an order of spins or orbitals brings, so the crystal may be unstable against one.", "The hull is built from a list of measured and predicted phases of these elements, in the same method. Most of those were relaxed by a learned potential and then loosely by DFT, which in a few left the potential's cell as it was.", "In our tests the cohesive energies of 22 transition metals missed by 0.4 eV per atom on average, and a compound carries its elements' errors in proportion.", "A label such as S1 counts that element's sites, in the structure's order.", "The formation energy is relative to bcc K, fcc Ag, black P (measured enthalpies usually start from red P or else from white P, which lies higher) and orthorhombic S₈.", "r²SCAN+rVV10 puts Cu's and Ag's filled d levels too high, so such a compound's gap is typically 0.6 to 1.1 eV too narrow, and can close."], "structure": {"cell": {"a": 11.655, "b": 6.833, "c": 7.952, "beta": 116.8}, "sites": [["K", "4i", 0.1961, 0, 0.7233], ["Ag", "4g", 0, 0.2292, 0], ["P", "4i", 0.4772, 0, 0.3456], ["S", "4i", 0.2878, 0, 0.1826], ["S", "8j", 0.07, 0.2514, 0.3288]], "relaxed_in": "r²SCAN+rVV10", "before_relaxation": {"source": "a calculated one, made by putting other elements into a structure from the Materials Project or the Crystallography Open Database and relaxing it with the learned potential PET-OMat", "space_group": "C2/m", "cell": {"a": 12.29, "b": 6.954, "c": 7.972, "beta": 114.25}, "sites": [["K", "4i", 0.1949, 0, 0.7202], ["Ag", "4g", 0, 0.2352, 0], ["P", "4i", 0.4811, 0, 0.3463], ["S", "4i", 0.305, 0, 0.1952], ["S", "8j", 0.0687, 0.2539, 0.3247]]}}, "values": {"formation_energy_eV_per_atom": -0.692, "energy_above_hull_meV_per_atom": 16, "cohesive_energy_eV_per_atom": 3.5, "band_gap_eV": 1.88, "gap_is_direct": false, "least_direct_gap_eV": 1.89, "density_g_per_cm3": 3.22, "volume_Å3_per_atom": 23.55, "magnetic_order": "none", "dimensions_of_bonding": 3, "is_polar": false, "nearest_neighbours_Å": {"P–S": 1.99, "Ag–S": 2.37, "K–S": 3.29}, "neighbours": {"K": "9 S at 3.29 to 3.48 Å", "Ag": "4 S (2 at 2.37 and 2 at 3.38 Å, the nearest two 173° apart) and 1 Ag at 3.13 Å [AgS₄, with angles of 77, 107, 125 and 173°; 2 more S at 3.86 Å]", "P": "3 S (1 at 1.99 and 2 at 2.05 Å) and 1 P at 2.27 Å", "S1": "1 P at 1.99 Å, 3 K (1 at 3.31 and 2 at 3.48 Å) and 2 Ag at 3.38 Å", "S2": "1 P at 2.05 Å, 1 Ag at 2.37 Å (P–S–Ag 101°) and 3 K (1 at 3.29, 1 at 3.39 and 1 at 3.40 Å)"}, "shortest_distances_of_other_pairs_Å": {"Ag–P": 3.42, "K–Ag": 3.71, "K–P": 3.88}, "lowest_mixture_of_other_formulas": [{"formula": "KAg2PS4", "space_group": "I-42m", "share_of_atoms": 0.638, "formation_energy_eV_per_atom": -0.593, "structure_is_from": "the Materials Project"}, {"formula": "K2P2S6", "space_group": "Immm", "share_of_atoms": 0.169, "formation_energy_eV_per_atom": -0.796, "structure_is_from": "the Materials Project"}, {"formula": "K4P2S6", "space_group": "P2_1/c", "share_of_atoms": 0.159, "formation_energy_eV_per_atom": -1.123, "structure_is_from": "the Materials Project"}, {"formula": "Ag3P11", "space_group": "Cm", "share_of_atoms": 0.034, "formation_energy_eV_per_atom": -0.044, "structure_is_from": "the Materials Project"}], "energy_above_that_mixture_meV_per_atom": 2}, "notes_on_the_results": {"notes": ["Through its 4 S, Ag shares an edge with 1 Ag, and corners with 4 P. Through its 3 S, P shares corners with 4 Ag. That count leaves out K.", "The crystal lies 16 meV per atom above another structure of this formula, one built by analogy with a form of KAgPSe₃, in space group P2_1/c. That structure has a formation energy of −0.708 eV per atom and 24.3 Å³ per atom, and is listed with 72 atoms in its primitive cell. On its own mesh of k-points, that structure's gap is 2.6 eV in r²SCAN+rVV10.", "No moments survive from a start with parallel spins.", "The band gap is indirect, from the zone-boundary point k = (1, 0, −0.5) to a point near k = (0.48, 0, −0.57). The least direct gap lies at the zone-boundary point k = (1, 0, −0.5). Here k is in the reciprocal axes of the conventional cell."], "on_the_method": {"known_error": "On compounds with a large volume per atom in our tests, it missed measured formation enthalpies by 0.06 eV per atom and volumes by 1.7% on average. Its competing phases and elements may have used any of our builds. Put on one zero, their energies agreed within 0.13 meV per atom in nine of ten, but about one magnetic run in fifty ended in another state."}}, "run_times": {"relaxation_and_ground_state": ["The learned potential PET-MAD, first guess at the structure, which DFT may not use (12 atoms): 13 s on 4 vCPUs (AMD EPYC).", "r²SCAN+rVV10 single point (12 atoms, 30 k-points, spin-polarised): 20 s on 4 vCPUs (Intel Xeon).", "r²SCAN+rVV10 single point (12 atoms, 144 k-points): 10 s on 16 vCPUs (Intel Xeon).", "r²SCAN+rVV10 relaxation (12 atoms, 30 k-points, 8 steps): 6 s on 16 vCPUs (AMD EPYC).", "r²SCAN+rVV10 single point with band energies (12 atoms, 36 k-points, bands at 75 k-points): 5 s on 16 vCPUs (AMD EPYC).", "r²SCAN+rVV10 single point with band energies, 2 runs (12 atoms, 36 k-points): 16 s (bands at 28 k-points) and 17 s (bands at 11 k-points) on 4 vCPUs (Intel Xeon).", "Together these used 10 vCPU-minutes."]}}